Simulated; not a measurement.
{"formula": "DyMnO3", "space_group": "P6_3cm", "property": "relaxed structure and formation energy", "method": {"name": "r²SCAN+U (U = 1.7 eV on Mn)", "program": "our DFT code", "known_error": "On oxides and halides with a U in our tests, it missed measured formation enthalpies by 0.03 eV per atom and volumes by 1% on average. Its competing phases and elements may have used any of our builds. Put on one zero, their energies agreed within 0.13 meV per atom in nine of ten, but about one magnetic run in fifty ended in another state."}, "notes": ["A learned potential took the relaxation's first steps, and DFT finished it. No distortion of lower symmetry was looked for, except any that an order of spins or orbitals brings, so the crystal may be unstable against one.", "The hull is built from a list of measured and predicted phases of these elements, in the same method. Most of those were relaxed by a learned potential and then loosely by DFT, which in a few left the potential's cell as it was.", "The energies of the metals with a U, and of O₂, F₂ and Cl₂, each have a shift that is fitted to measured formation enthalpies.", "A label such as Dy1 counts that element's sites, in the structure's order.", "The formation energy is relative to hcp Dy (taken without spin, though weak 5d moments would lower that metal by about 20 meV per atom in r²SCAN with 4f frozen), Mn's fitted energy and O₂'s fitted energy.", "Dy is calculated as trivalent, with its 4f electrons held in the core, so their moment and levels are left out. Its PAW file is pslibrary's, regenerated with an added f projector that was set by agreement with VASP.", "Holding 4f in the core leaves false steps in formation energy from one lanthanide to the next. In our tests against measurement, and relative to La₂O₃, the sesquioxides in plain r²SCAN are bound too weakly by 0.4 eV for each Pr, 0.25 for Nd and 0.1 for Sm, and too strongly by up to 0.1 for Tb to Er and 0.2 for Tm. Gd's and Lu's, with 4f in the valence, are 0.15 and 0.2 too weak on that scale. The steps are smaller in alloys. The energy above the hull mostly cancels these steps. A frozen 4f shell overstates the lanthanides' contraction. In our r²SCAN tests against measured cells, insulators' volumes were typically 2% too large with Pr or Nd and 1 to 2% too small with Dy to Tm, against 0.5% too large with Y, La or Lu.", "In our tests on oxides, the gap in r²SCAN with a U missed measured ones by 0.5 eV on average, and was about as often too wide as too narrow.", "r²SCAN+U can choose the wrong magnetic order, or give one to a crystal that really has none."], "caution": "Some of these results are doubtful; see the notes after them.", "values": {"formation_energy_eV_per_atom": -3.072, "energy_above_hull_meV_per_atom": 0, "band_gap_eV": 1.31, "gap_is_direct": true, "least_direct_gap_eV": 1.31, "density_g_per_cm3": 7.1, "volume_Å3_per_atom": 12.42, "magnetic_order_without_4f_moments": "ferrimagnetic", "kind_of_order_is_decided_in_this_method": false, "net_moment_without_4f_moments_μB_per_formula_unit": 1.33, "dimensions_of_bonding": 3, "is_polar": true, "nearest_neighbours_Å": {"Mn–O": 1.87, "Dy–O": 2.27}, "neighbours": {"Dy1 and Dy2": "7 O at 2.27 to 2.41 Å", "Mn": "5 O (2 at 1.87 and 3 at 2.06 Å) [MnO₅ trigonal bipyramid]", "O1 and O2": "3 Mn at 2.06 Å and 1 Dy at 2.29 to 2.41 Å", "O3 and O4": "1 Mn at 1.87 Å and 3 Dy at 2.27 to 2.32 Å"}, "shortest_distances_of_other_pairs_Å": {"Dy–Mn": 3.28, "Mn–Mn": 3.54, "Dy–Dy": 3.54}, "lowest_mixture_of_other_formulas": [{"formula": "Dy2O3", "space_group": "Ia-3", "share_of_atoms": 0.4, "formation_energy_eV_per_atom": -4.0, "structure_is_from": "the Materials Project"}, {"formula": "DyMn2O5", "space_group": "Pbam", "share_of_atoms": 0.32, "formation_energy_eV_per_atom": -2.692, "structure_is_from": "the Materials Project"}, {"formula": "Mn3O4", "space_group": "I4_1/amd", "share_of_atoms": 0.28, "formation_energy_eV_per_atom": -2.061}], "energy_above_that_mixture_meV_per_atom": -34}, "measured": ["The measured Néel temperature of its Mn atoms is 68 K (quoted by Helton et al., arXiv:1106.3966, 2011).", "Measured: volume 12.64 Å³/atom (diffraction)."], "structure": {"cell": {"a": 6.133, "c": 11.438}, "sites": [["Dy", "2a", 0, 0, 0], ["Dy", "4b", "1/3", "2/3", 0.0454], ["Mn", "6c", 0.3337, 0, 0.276], ["O", "2a", 0, 0, 0.2995], ["O", "4b", "1/3", "2/3", 0.2559], ["O", "6c", 0.3058, 0, 0.1127], ["O", "6c", 0.3602, 0, 0.439]], "relaxed_in": "r²SCAN+U (U = 1.7 eV on Mn)", "before_relaxation": {"source": "a calculated one from the Materials Project", "space_group": "P6_3cm", "cell": {"a": 6.136, "c": 11.429}, "sites": [["Dy", "2a", 0, 0, 0], ["Dy", "4b", "1/3", "2/3", 0.045], ["Mn", "6c", 0.3336, 0, 0.2759], ["O", "2a", 0, 0, 0.2981], ["O", "4b", "1/3", "2/3", 0.2571], ["O", "6c", 0.3064, 0, 0.1125], ["O", "6c", 0.3596, 0, 0.439]]}}, "notes_on_the_results": {"notes": ["Through its 7 O, each Dy shares edges with 6 Dy and 3 Mn, and corners with 3 Mn. Through its 5 O, Mn shares edges with 3 Dy, and corners with 3 Dy and 6 Mn (Mn–O–Mn 118 to 119°).", "Another structure of this formula, a measured one (COD 1526040) in space group Pnma, lies 2 meV per atom above the crystal, which counts as a tie, and its volume is about 9% smaller.", "The relaxed crystal is itself among the listed phases, one from the Materials Project, and the Materials Project or the COD lists a sample in its space group.", "The magnetic order is undecided, since the lowest states are too close to rank with confidence.", "The gap depends on the order: in r²SCAN+U and on the same k-points, another state, with opposed spins and no net moment, has a gap that is 0.06 eV wider.", "Occupations of the d shells' natural orbitals, out of 1 for each spin, with U = 1.7 eV on Mn: Mn, majority 1.00 × 2, 0.99 × 2, 0.46 and minority 0.26, 0.10 × 2, 0.09 × 2.", "The electrons with a U may settle in several states, and this is the lowest that a search found in this cell.", "The band gap is direct, at Γ. Both edges of the gap belong to the majority spin."]}, "run_times": {"relaxation_and_ground_state": ["The learned potential PET-OMat, first guess at the structure, which DFT may not use (30 atoms): 8 s on 4 vCPUs (Intel Xeon).", "Our DFT code, r²SCAN+U single point, 4 runs (30 atoms, spin-polarised): from 17 s (32 k-points) to 34 s (18 k-points, light settings) on 4 vCPUs (AMD EPYC), summing to 1.8 min.", "Our DFT code, r²SCAN+U single point, 19 runs (spin-polarised): from 17 s (30 atoms, 108 k-points, light settings) to 2.2 min (30 atoms, 320 k-points) on 16 vCPUs (AMD EPYC), summing to 16 min.", "Our DFT code, r²SCAN+U search for the lowest filling of the orbitals, 2 runs (30 atoms, spin-polarised, light settings): 40 s (12 k-points) and 99 s (18 k-points) on 4 vCPUs (AMD EPYC).", "Our DFT code, r²SCAN+U relaxation, 4 runs (spin-polarised, 5 steps): from 29 s (30 atoms, 32 k-points) to 52 s (30 atoms, 144 k-points) on 16 vCPUs (AMD EPYC), summing to 2.7 min.", "Our DFT code, r²SCAN+U single point with band energies, 2 runs (30 atoms, 320 k-points, spin-polarised): 80 s (bands at 51 k-points) and 95 s (bands at 5 k-points) on 16 vCPUs (AMD EPYC).", "Together these used 6.1 vCPU-hours."]}}